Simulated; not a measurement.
{"formula": "YBi(PO4)2", "space_group": "I-4m2", "property": "point defect", "of": {"defect": "Sn on Bi's site"}, "method": {"name": "r²SCAN supercell at one k-point, searched from several starting structures in PBEsol, relaxed in VASP, given its energies by single points in our DFT code, corrected for its size, and set against HSE06's band edges", "program": "VASP 6.6.1 for the supercells' structures, with our DFT code for their energies, our DFT code for the band edges and the permittivity, and pydefect 0.10.1 for the correction", "known_error": "Twenty donors' levels were 0.15 eV from measured ones on average, but the seven deeper than 0.1 eV were 0.4 off and the worst 1.4; formation energies were 0.5 eV off for Schottky and Frenkel pairs, nearly all in halides, and a like calculation of neutral oxygen vacancies was 0.8 eV off. All those tests but the oxygen vacancies' had VASP's energies for the supercells, and not our DFT code's. The cells weren't relaxed again in our DFT code, which would usually change the energies only slightly. A capture's relaxation and emission peak are more sensitive to that."}, "notes": ["Charges from +1 to −1 were calculated, in a supercell of 72 atoms whose images lie 9.9 Å apart. There, at one mean-value k-point, away from Γ, VASP relaxed nine defect structures with PBEsol, and then, with r²SCAN, the best at each charge that the defect held. A relaxation stops, often at its first step in the second functional, once it is predicted to gain under 4 meV more in the first or 8 meV in the second, and that gain is counted. One that runs out of steps may have up to 50 meV left. The size correction (after Kumagai and Oba) uses a static permittivity of 13.4 to 16.6 by axis.", "Only the nearest neighbours are listed, so longer bonds may be left out. In such a compound of Bi, HSE06's gap may be too wide as well as too narrow, and the levels' depths err with it. The edges' error also passes into the formation energies of charged states, and of those with a shallow or localised carrier.", "The remaining notes are on the crystal's structure and ground state.", "With spin–orbit coupling a gap in r²SCAN is usually too narrow, so it needn't be nearer the real one than the gap without."], "structure": {"cell": {"a": 7.015, "c": 6.11}, "sites": [["Y", "2a", 0, 0, 0], ["Bi", "2c", 0, 0.5, 0.25], ["P", "2b", 0, 0, 0.5], ["P", "2d", 0, 0.5, 0.75], ["O", "8i", 0.1696, 0, 0.6606], ["O", "8i", 0.3247, 0, 0.0966]], "relaxed_in": "r²SCAN", "starting_structure": "a calculated one, made by putting other elements into a structure from the Materials Project or the Crystallography Open Database and relaxing it with the learned potential PET-OMat"}, "values": {"host_band_gap_eV": 6.24, "stable_charges": [1, -1], "further_charges_may_be_stable": true, "transition_levels": [{"charges": "+1/-1", "above_valence_band_eV": 2.77, "below_conduction_band_eV": 3.47}], "formation_energy_with_fermi_level_at_valence_band_top_eV": {"+1": -1.53, "0": 1.29, "-1": 4.0}, "formation_energy_with_fermi_level_in_mid_gap_eV": 0.88, "growth_for_these_energies": {"favours_the_defect": "most", "chemical_potentials_from_elements_at_0_K_eV": {"Sn": -0.85, "Bi": -0.58}, "in_equilibrium_with": ["the phases into which the crystal would decompose, in its place", "solid BiPO₄ from the Materials Project", "solid SnPO₄ (structure by analogy)"]}, "capture_of_a_carrier": {"charge_before": 0, "captures": "electron", "zero_phonon_line_eV": 3.53, "relaxation_energy_eV": 1.35, "mean_phonon_energy_meV": 71, "huang_rhys_factor": null, "classical_barrier_to_nonradiative_capture_eV": null, "emission_peak_if_radiative_eV": 2.18, "emission_width_at_300_K_eV": 0.78}}, "ground_state": {"method": "r²SCAN", "program": "our DFT code", "energy_above_hull_meV_per_atom": 22, "magnetic_order": "none"}, "notes_on_the_results": {"notes": ["Aligned by the mean electrostatic potential, HSE06's valence-band top lies 0.58 eV below r²SCAN's, and its conduction-band bottom 0.23 eV above r²SCAN's, whose gap is 5.43 eV with the supercell's settings. These values leave out spin–orbit coupling, which narrows the ground state's gap by 1.26 eV. Unless it is said below, a deep level stays put while those edges move, so its depth changes by that edge's shift.", "The formation energies and levels are from single points in our DFT code with r²SCAN, at the same k-point, on the structures that VASP relaxed: the perfect cell's and the defect's at charges of +1, 0 and −1. The elements' energies are our DFT code's too, as the chemical potentials are. The structures, the spins, the orbitals that decide which states count and the relaxation that follows a capture are VASP's. So are r²SCAN's own gap and band edges above, and the energy by which the perfect crystal traps a carrier, which therefore compares only roughly with the energies here.", "The level (+1/−1) takes more than one electron at once, but there the charge 0 lies 0.06 eV higher, so near that a negative U isn't shown.", "At a charge of −1, it has 8 O at 2.44 to 2.54 Å, where Bi had 8 O at 2.38 to 2.45 Å. At a charge of +1, it has 8 O at 2.22 to 2.27 Å, where Bi had 8 O at 2.38 to 2.45 Å.", "These energies put the crystal 22 meV per atom above its competing phases of other formulas, which is within the functional's error, so it is taken as level with them, which narrows the chemical potentials' range or fixes them.", "At a charge of 0 the defect can capture an electron from the conduction-band bottom, which frees 3.53 eV. The atoms then move, by 2.5 amu^½ Å in mass-weighted distance, and give 1.35 eV to phonons, so the emission peaks at 2.18 eV. Of that relaxation, 0.46 eV is the correction for the cell's size, mostly for the ions' polarisation beyond it. The motion and its forces are only those within the cell. By the forces that set off that motion, the phonons' mean energy is 71 meV. That makes the band 0.73 eV wide at half its height in the cold, and 0.78 eV at 300 K. The classical barrier to capture and the Huang–Rhys factor are too sensitive to the small forces that were left on the initial structure to be given. Any error in HSE06's gap passes into these energies. This capture is at the level (0/−1), 2.71 eV above the valence-band top and 3.53 eV below the conduction-band bottom. That isn't among the levels above, since the state at a charge of 0 misses being stable by 0.06 eV where it comes nearest. In that state, with one unpaired electron and 51% of the atoms' spin on one Sn, it has 8 O at 2.33 to 2.39 Å, where Bi had 8 O at 2.38 to 2.45 Å. Stiff modes rule the phonons' mean energy, so a Huang–Rhys factor made from it would be a lower bound. The electron is taken from its band's edge, though by this method it first traps itself in this crystal, by 0.95 eV, which would lower the zero-phonon line by as much. In our tests in GaN, this method's emission peaks were 0.15 to 0.9 eV too low.", "O₂ is taken as no richer than at 1000 K and 1 bar, and all else is at 0 K. With the Fermi level less than 1.53 eV above the valence-band top, or less than 2.24 eV below the conduction-band bottom, its energy is below zero, so it would form until it had pushed the Fermi level back.", "The remaining notes are on the crystal's structure and ground state.", "Without spin–orbit coupling, a wide gap in r²SCAN of an oxide of Bi is typically within about 10% of the measured edge of absorption."]}, "run_times": {"this_property": ["Our DFT code, r²SCAN single point, 5 runs: from 8 s (12 atoms, 4×4×4 k-mesh) to 37 s (72 atoms, 1 k-point, spin-polarised) on 4 vCPUs, summing to 1.8 min.", "Our DFT code, HSE06 single point with band energies (12 atoms, 32 k-points, bands at 2 k-points): 12 s on 16 vCPUs (AMD EPYC).", "Our DFT code, r²SCAN single point with band energies (12 atoms, 5×5×5 k-mesh, bands at 4 k-points): 9 s on 4 vCPUs (Intel Xeon).", "Our DFT code, r²SCAN DFPT Γ-point phonons, permittivity and Born charges with their ground state (12 atoms, 4×4×4 k-mesh, further k-points of its own for the field's response): 21 s on 16 vCPUs (AMD EPYC).", "pydefect, finite-size charge corrections, 10 runs: 2 s each on 4 vCPUs (AMD EPYC), summing to 20 s.", "Its runs, timed or not, include those on the perfect crystal, and any on an element, but not those behind its hull of competing phases."]}}